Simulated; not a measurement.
{"formula": "V2PdPt", "space_group": "P4/mmm", "property": "electric field gradients and quadrupole couplings", "method": {"name": "r²SCAN", "program": "our DFT code", "known_error": "These runs use our DFT code's usual PAW data, as the ground state did."}, "notes": ["The gradients are for atoms at rest. Vzz is the tensor's principal value of largest size. A coupling is the size of eQVzz/h, for the isotope's tabulated quadrupole moment Q (Stone, IAEA, INDC(NDS)-0833, 2021).", "Spin–orbit coupling is left out, which can move the gradients at and beside Pt. In our tests it moved some heavy elements' by next to nothing, and Bi's in Bi₂Se₃ by over half.", "We haven't compared a gradient at Pt with measurement, so the known error doesn't cover it.", "The gradients are those of the magnetic state, whose order, uneven filling of the orbitals or slight distortion can give a site a gradient or an asymmetry that the structure's symmetry forbids. Where it makes a site's atoms differ, the largest is given. An NQR line leaves out the hyperfine field of that order, which would split it.", "The remaining notes are on the crystal's structure and ground state.", "r²SCAN can give a metal moments that are too large, or that the real one lacks, and can choose the wrong order."], "caution": "Some of these results are doubtful; see the notes after them.", "values": {"sites": {"V": {"Vzz_1e21_V_per_m2": 2.06, "asymmetry": 0.15, "isotope": "51V", "quadrupole_coupling_size_MHz": 2.59, "highest_NQR_line_MHz": 0.553}, "Pd": {"Vzz_1e21_V_per_m2": 0.99, "asymmetry": 0.0, "isotope": "105Pd", "quadrupole_coupling_size_MHz": 15.7, "highest_NQR_line_MHz": 4.72}, "Pt": {"Vzz_1e21_V_per_m2": -0.66, "asymmetry": 0.0, "Vzz_axis": "along c"}}}, "structure": {"cell": {"a": 3.834, "c": 3.865}, "sites": [["V", "2e", 0, 0.5, 0.5], ["Pd", "1a", 0, 0, 0], ["Pt", "1c", 0.5, 0.5, 0]], "relaxed_in": "r²SCAN", "starting_structure": "a calculated one from the Alexandria database"}, "ground_state": {"method": "r²SCAN", "program": "our DFT code", "energy_above_hull_meV_per_atom": 59, "magnetic_order": "antiferromagnetic"}, "notes_on_the_results": {"notes": ["By Löwdin's projections in our DFT code, Pt's d orbitals hold 8.91 electrons, and dxy + dx²−y² − (dxz + dyz)/2 − dz² is +0.04, with z along the axis of Vzz. These counts move charge from anions to cations, so they compare only between sites with like neighbours, and to about 0.03 electron. A positive imbalance makes Vzz more positive, but uneven p orbitals, which aren't counted, often outweigh it.", "The gradient at Pd and Pt is what is left of large parts that cancel. In our repeats of gradients over 0.3 × 10²¹ V/m² that passed our other checks, our DFT code's and VASP's sizes differed by over a quarter at 3 of 36 sites of Pd.", "At V and Pd, a coarser mesh of k-points may change the gradient by up to a quarter, or by 0.04 × 10²¹ V/m² where it is small."]}, "run_times": {"this_property": ["Our DFT code, r²SCAN single point with electric field gradients (4 atoms, 17,640 k-points, spin-polarised): 3.2 min on 16 vCPUs (Intel Xeon).", "Our DFT code, r²SCAN single point with electric field gradients on a coarser k-mesh as a check (4 atoms, 6,750 k-points, spin-polarised): 2.2 min on 4 vCPUs (Intel Xeon).", "Our DFT code, r²SCAN single point (4 atoms, 4,050 k-points, spin-polarised): 46 s on 16 vCPUs (AMD EPYC).", "Together these used 73 vCPU-minutes."]}}